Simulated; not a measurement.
{"formula": "LiCu2F6", "space_group": "P4_2/mnm", "property": "Bader charges", "method": {"name": "r²SCAN, with Bader's analysis of the density", "program": "our DFT code", "known_error": "In our tests on over 100 crystals, our DFT code's and VASP's mean charges of an element differed by 0.01 e in the median, and by about 0.3 e at most, in perchlorates, where our DFT code's match a calculation with all the electrons."}, "notes": ["Sites are numbered by element in the order of the structure's list, and are given only where an element's atoms differ by 0.05 e or more.", "A range is over the atoms of one site, which the magnetic order or its distortion makes unlike.", "A Bader charge is not an oxidation state: in a salt it's usually smaller, and in an alloy it also counts how the atoms share the space.", "Our own script averages the atoms' charges, and gives any maximum of the density on a bond between two like atoms of a non-metal or metalloid to those atoms.", "The remaining notes are on the crystal's structure and ground state.", "r²SCAN can choose the wrong magnetic order, or give one to a crystal that really has none."], "caution": "The crystal's structure or ground state is in some doubt; see the notes after the results.", "structure": {"cell": {"a": 4.625, "c": 8.86}, "sites": [["Li", "2a", 0, 0, 0], ["Cu", "4e", 0, 0, 0.3318], ["F", "4f", 0.3101, 0.3101, 0], ["F", "8j", 0.3022, 0.3022, 0.3264]], "relaxed_in": "r²SCAN", "starting_structure": "a calculated one from the Materials Project"}, "values": {"mean_charges_e": {"Li": 0.92, "Cu": 1.62, "F": -0.69}, "charges_of_unlike_sites_e": {"Cu": {"from": 1.58, "to": 1.67}}, "mean_basin_volumes_Å3": {"Li": 2.9, "Cu": 7.7, "F": 12.7}}, "ground_state": {"method": "r²SCAN", "program": "our DFT code", "energy_above_hull_meV_per_atom": 0, "magnetic_order": "antiferromagnetic"}, "notes_on_the_results": {"notes": ["The remaining notes are on the crystal's structure and ground state.", "Learned potentials relaxed some other structures of this formula and put them higher, and DFT didn't calculate them, so one may still be lower.", "In its magnetic order, a distortion strains the crystal by up to 1.8% and shifts atoms by up to 0.02 Å, which is averaged out in the structure that is given.", "Without a U, the gap in r²SCAN of a compound with moments on an open d shell can be several times too narrow."]}, "run_times": {"this_property": ["Our DFT code, r²SCAN single point with Bader charges (36 atoms, 128 k-points, spin-polarised): 40 s on 16 vCPUs (AMD EPYC)."]}}